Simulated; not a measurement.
{"formula": "Ho(CO3)(OH)", "space_group": "P2_12_12_1", "property": "relaxed structure and formation energy", "method": {"name": "r²SCAN", "program": "our DFT code", "known_error": "On compounds of trivalent lanthanides with 4f in the core in our tests, it missed measured volumes by 1.5% and five formation enthalpies by 0.1 eV per atom on average. Its competing phases and elements may have used any of our builds. Put on one zero, their energies agreed within 0.13 meV per atom in nine of ten, but about one magnetic run in fifty ended in another state."}, "notes": ["A learned potential took the relaxation's first steps, and DFT finished it. No distortion of lower symmetry was looked for, except any that an order of spins or orbitals brings, so the crystal may be unstable against one.", "The hull is built from a list of measured and predicted phases of these elements, in the same method. Most of those were relaxed by a learned potential and then loosely by DFT, which in a few left the potential's cell as it was.", "A label such as O1 counts that element's sites, in the structure's order.", "Our list of phases has no other structure of this formula, so none was compared.", "Ho is calculated as trivalent, with its 4f electrons held in the core, so their moment and levels are left out. Its PAW file is pslibrary's, regenerated with an added f projector that was set by agreement with VASP.", "Holding 4f in the core leaves false steps in formation energy from one lanthanide to the next. In our tests against measurement, and relative to La₂O₃, the sesquioxides in plain r²SCAN are bound too weakly by 0.4 eV for each Pr, 0.25 for Nd and 0.1 for Sm, and too strongly by up to 0.1 for Tb to Er and 0.2 for Tm. Gd's and Lu's, with 4f in the valence, are 0.15 and 0.2 too weak on that scale. The steps are smaller in alloys. The energy above the hull mostly cancels these steps. A frozen 4f shell overstates the lanthanides' contraction. In our r²SCAN tests against measured cells, insulators' volumes were typically 2% too large with Pr or Nd and 1 to 2% too small with Dy to Tm, against 0.5% too large with Y, La or Lu.", "The gap in r²SCAN is usually too narrow, but the 4f levels that are left out, above all Pr's and Tb's, can really lie inside a wide gap, and make the real one narrower still."], "structure": {"cell": {"a": 4.768, "b": 6.932, "c": 8.474}, "sites": [["Ho", "4a", 0.0218, 0.1205, 0.336], ["H", "4a", 0.1209, 0.255, 0.0344], ["C", "4a", 0.0072, 0.0469, 0.6675], ["O", "4a", 0.0033, 0.7998, 0.3828], ["O", "4a", 0.028, 0.4443, 0.7094], ["O", "4a", 0.2001, 0.612, 0.9127], ["O", "4a", 0.2426, 0.9218, 0.1174]], "relaxed_in": "r²SCAN", "before_relaxation": {"source": "a guess, made by putting other elements into another crystal's structure, and relaxing or resizing it with learned potentials", "space_group": "P2_12_12_1", "cell": {"a": 4.802, "b": 6.964, "c": 8.381}, "sites": [["Ho", "4a", 0.0263, 0.1202, 0.334], ["H", "4a", 0.1271, 0.2596, 0.0347], ["C", "4a", 0.0056, 0.0486, 0.6676], ["O", "4a", 0.0037, 0.8008, 0.3839], ["O", "4a", 0.0374, 0.4459, 0.7101], ["O", "4a", 0.1948, 0.6188, 0.9152], ["O", "4a", 0.2419, 0.9245, 0.1207]]}}, "values": {"formation_energy_eV_per_atom": -2.362, "energy_above_hull_meV_per_atom": 0, "band_gap_eV": 6.03, "gap_is_direct": false, "least_direct_gap_eV": 6.05, "density_g_per_cm3": 5.74, "volume_Å3_per_atom": 10.0, "magnetic_order_without_4f_moments": "none", "dimensions_of_bonding": 3, "is_polar": false, "nearest_neighbours_Å": {"H–O": 0.97, "C–O": 1.27, "Ho–O": 2.24}, "neighbours": {"Ho": "9 O at 2.24 to 2.65 Å [1 more O at 3.06 Å]", "H": "1 O at 0.97 Å, facing 1 O at 2.24 Å (O–H···O 164°)", "C": "3 O (1 at 1.27 and 2 at 1.28 Å)", "O1": "1 H at 0.97 Å and 2 Ho at 2.24 and 2.26 Å (Ho–O–Ho 114°)", "O2 and O3": "1 C at 1.27 to 1.28 Å and 2 Ho at 2.37 to 2.49 Å", "O4": "1 C at 1.28 Å and 3 Ho (1 at 2.47, 1 at 2.54 and 1 at 2.65 Å)"}, "shortest_distances_of_other_pairs_Å": {"Ho–C": 2.86, "Ho–Ho": 3.77}, "lowest_mixture_of_other_formulas": [{"formula": "Ho2(CO3)3", "space_group": "I2_13", "share_of_atoms": 0.5, "formation_energy_eV_per_atom": -2.452, "structure_is_by_analogy": true}, {"formula": "Ho2(CO3)(OH)4", "space_group": "P2_1/c", "share_of_atoms": 0.5, "formation_energy_eV_per_atom": -2.263, "structure_is_from": "the Materials Project"}], "energy_above_that_mixture_meV_per_atom": -4}, "notes_on_the_results": {"notes": ["Through its 9 O, Ho shares edges with 4 Ho and 2 C, and corners with 4 Ho and 3 C. Through its 3 O, C shares edges with 2 Ho, and corners with 3 Ho.", "The formation energy is relative to hcp Ho (taken without spin, though weak 5d moments would lower that metal by about 20 meV per atom in r²SCAN with 4f frozen), H₂ molecules, graphite and O₂ molecules.", "The relaxed crystal is itself among the listed phases, one built by analogy with a form of GdHCO₄.", "No moments survive from a start with parallel spins.", "The band gap is indirect, from Γ to a point near k = (0, 0.2, 0). At their nearest, the two edges' k-points lie 0.18 Å⁻¹ apart. The least direct gap lies at a point near k = (0, 0.1, 0). Here k is in the reciprocal axes of the conventional cell."]}, "run_times": {"relaxation_and_ground_state": ["The learned potential PET-OMat, first guess at the structure, which DFT may not use (28 atoms): 10 s on 4 vCPUs (Intel Xeon).", "Our DFT code, r²SCAN single point (28 atoms, 36 k-points, spin-polarised): 22 s on 4 vCPUs (AMD EPYC).", "Our DFT code, r²SCAN single point (28 atoms, 144 k-points): 9 s on 16 vCPUs (AMD EPYC).", "Our DFT code, r²SCAN relaxation (28 atoms, 36 k-points, 8 steps): 9 s on 16 vCPUs (AMD EPYC).", "Our DFT code, r²SCAN single point with band energies (28 atoms, 36 k-points, bands at 70 k-points): 9 s on 16 vCPUs (AMD EPYC).", "Our DFT code, r²SCAN single point with band energies, 2 runs (28 atoms, 36 k-points): 18 s (bands at 8 k-points) and 20 s (bands at 18 k-points) on 4 vCPUs (AMD EPYC).", "Together these used 12 vCPU-minutes."]}}